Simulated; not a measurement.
{"formula": "CdSn2O2IBr", "space_group": "Cm", "property": "spin–orbit splittings at the band edges", "method": {"name": "r²SCAN with spin–orbit coupling", "program": "dft", "known_error": "In our tests on 11 semiconductors with no atom heavier than tellurium, r²SCAN's split-off energies were typically 5% under the measured ones (in Carrier and Wei, arXiv:cond-mat/0403409), while its gaps are usually too narrow, and its spin splittings have had only one test against measurement (Sakano et al., arXiv:1205.3005)."}, "notes": ["The bands, and so the gap, were made self-consistent with spin–orbit coupling, with no atom moved.", "Coordinates of k are in the reciprocal axes of the conventional cell.", "The remaining notes are on the crystal's structure and ground state.", "The gap of an oxide of Zn, Cd, In or tetravalent Sn in r²SCAN+rVV10 is often half the real one.", "With spin–orbit coupling a gap in r²SCAN+rVV10 is usually too narrow, so it needn't be nearer the real one than the gap without."], "values": {"r²SCAN_gap_without_the_coupling_eV": 1.99, "r²SCAN_gap_with_the_coupling_eV": 1.87, "valence_top_at": "near k = (1, 0.1, −0.13)", "conduction_bottom_at": "near k = (1, 0, −0.46)", "valence_spin_splitting_meV": 140, "conduction_spin_splitting_meV": 3, "conduction_spin_splitting_coefficient_α_eV_Å": 0.06}, "structure": {"cell": {"a": 12.599, "b": 3.817, "c": 8.434, "beta": 125.04}, "sites": [["Cd", "2a", 0, 0, 0], ["Sn", "2a", 0.1845, 0, 0.7869], ["Sn", "2a", 0.812, 0, 0.2015], ["O", "2a", 0.1997, 0, 0.0554], ["O", "2a", 0.7979, 0, 0.9372], ["I", "2a", 0.4139, 0, 0.6799], ["Br", "2a", 0.5726, 0, 0.2821]], "relaxed_in": "r²SCAN+rVV10", "starting_structure": "a calculated one from the Open Quantum Materials Database"}, "ground_state": {"method": "r²SCAN+rVV10", "program": "dft", "energy_above_hull_meV_per_atom": 81, "magnetic_order": "none"}, "notes_on_the_results": {"notes": ["Without the coupling, neither edge is a threefold level that lies clear of the other bands, so no split-off energy is given.", "Spins at the valence edge: the band's two branches lie 143 meV apart. The edge is a valley away from the k-points at which time reversal makes them meet, so it has no linear coefficient. Of such points the band comes nearest to the edge at the zone-boundary point k = (1, 0, 0), 72 meV lower, near which its branches part by 2αk, with α of 0.84 eV Å along [0 1 0], 0.13 along [2 0 −3], and next to nothing at right angles to both.", "Spins at the conduction edge: the band's two branches lie 3.5 meV apart. The edge lies 0.038 Å⁻¹ from the zone-boundary point k = (1, 0, −0.5), where time reversal makes them meet, and under 1 meV lower than the band there. Near that point they part by 2αk, with a linear coefficient α of 0.06 eV Å roughly along [1 0 1], under 0.05 along [0 1 0], and next to nothing at right angles to both. The spins mix Rashba's pattern with Dresselhaus's. Their component along any one axis makes up at most 73% of their squared length, with each direction of k weighted by its splitting squared. Rashba's pattern makes up 43% of the spins' squared length, with the same weights."]}, "run_times": {"this_property": ["r²SCAN single point, 2 runs (7 atoms): 12 s (60 k-points) and 16 s (240 k-points) on 4 vCPUs (Intel Xeon).", "r²SCAN single point with band energies, 4 runs (7 atoms, 60 k-points): from 10 s (bands at 25 k-points) to 24 s (bands at 139 k-points) on 4 vCPUs (Intel Xeon), summing to 63 s.", "r²SCAN+SOC single point with band energies (7 atoms, 60 k-points, with a search for the band edges over many further k-points): 33 s on 16 vCPUs (Intel Xeon).", "Together these used 15 vCPU-minutes."]}}